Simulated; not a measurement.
{"formula": "Mg2CuAu5", "space_group": "Pbam", "property": "relaxed structure and formation energy", "method": {"name": "r²SCAN", "program": "dft", "known_error": "On alloys and other crystals with few anions or none in our tests, it missed measured formation enthalpies by 0.05 eV per atom and volumes by 1.5% on average. Its competing phases and elements may have used any of our builds. Put on one zero, their energies agreed within 0.13 meV per atom in nine of ten, but about one magnetic run in fifty ended in another state."}, "notes": ["A learned potential took the relaxation's first steps, and DFT finished it. No distortion of lower symmetry was looked for, except any that an order of spins or orbitals brings, so the crystal may be unstable against one.", "The values with spin–orbit coupling rest on a further run, with no atom moved. All the others leave it out.", "The hull is built from a list of measured and predicted phases of these elements, in the same method. Most of those were relaxed by a learned potential and then loosely by DFT, which in a few left the potential's cell as it was.", "In our tests the cohesive energies of 22 transition metals missed by 0.4 eV per atom on average, and a compound carries its elements' errors in proportion.", "The states at the Fermi level are averaged over about 0.1 eV.", "A label such as Au1 counts that element's sites, in the structure's order.", "The formation energy is relative to hcp Mg, fcc Cu and fcc Au.", "Our list of phases has no other structure of this formula, so none was compared."], "structure": {"cell": {"a": 5.654, "b": 11.318, "c": 4.144}, "sites": [["Mg", "4g", 0.2178, 0.3667, 0], ["Cu", "2b", 0, 0, 0.5], ["Au", "2d", 0, 0.5, 0.5], ["Au", "4g", 0.2112, 0.1088, 0], ["Au", "4h", 0.0284, 0.7569, 0.5]], "relaxed_in": "r²SCAN", "before_relaxation": {"source": "a calculated one from the Alexandria database", "space_group": "Pbam", "cell": {"a": 5.693, "b": 11.4, "c": 4.232}, "sites": [["Mg", "4g", 0.2156, 0.3662, 0], ["Cu", "2b", 0, 0, 0.5], ["Au", "2d", 0, 0.5, 0.5], ["Au", "4g", 0.2107, 0.1093, 0], ["Au", "4h", 0.0322, 0.7575, 0.5]]}}, "values": {"formation_energy_eV_per_atom": -0.366, "energy_above_hull_meV_per_atom": 17, "cohesive_energy_eV_per_atom": 3.42, "band_gap_eV": 0.0, "states_at_fermi_level_per_eV_per_atom": 0.3, "unenhanced_sommerfeld_coefficient_mJ_per_K2_per_mol_of_atoms": 0.71, "density_g_per_cm3": 13.74, "volume_Å3_per_atom": 16.57, "magnetic_order": "none", "formation_energy_with_spin_orbit_eV_per_atom": -0.376, "band_gap_with_spin_orbit_eV": 0.0, "states_at_fermi_level_with_spin_orbit_per_eV_per_atom": 0.3, "dimensions_of_bonding": 3, "is_polar": false, "nearest_neighbours_Å": {"Cu–Au": 2.69, "Mg–Au": 2.77}, "neighbours": {"Mg": "10 Au at 2.77 to 2.92 Å and 2 Cu at 3.02 Å [cuboctahedron]", "Cu": "8 Au (4 at 2.69, 2 at 2.76 and 2 at 2.83 Å) and 4 Mg at 3.02 Å [cuboctahedron]", "Au1": "2 Cu at 2.83 Å, 4 Mg at 2.84 Å and 6 Au at 2.91 Å [cuboctahedron]", "Au2": "2 Cu at 2.69 Å, 4 Mg at 2.77 to 2.92 Å and 6 Au (2 at 2.90, 2 at 2.91 and 2 at 3.04 Å)", "Au3": "1 Cu at 2.76 Å, 4 Mg (2 at 2.81 and 2 at 2.86 Å) and 7 Au at 2.83 to 3.04 Å [cuboctahedron]"}, "shortest_distances_of_other_pairs_Å": {"Mg–Mg": 3.87}, "lowest_mixture_of_other_formulas": [{"formula": "MgAu3", "space_group": "Cmcm", "share_of_atoms": 0.667, "formation_energy_eV_per_atom": -0.408, "structure_is_from": "the Materials Project"}, {"formula": "Mg2Au3", "space_group": "I4/mmm", "share_of_atoms": 0.208, "formation_energy_eV_per_atom": -0.533, "structure_is_from": "Alexandria"}, {"formula": "Cu", "share_of_atoms": 0.125}], "energy_above_that_mixture_meV_per_atom": 17}, "notes_on_the_results": {"notes": ["The relaxed crystal is itself among the listed phases, one from Alexandria.", "No lower state came from starting with parallel spins."]}, "run_times": {"relaxation_and_ground_state": ["The learned potential PET-MAD, first guess at the structure, which DFT may not use (16 atoms): 14 s on 4 vCPUs (Intel Xeon).", "r²SCAN single point, 2 runs (16 atoms): 19 s (140 k-points, light settings) and 22 s (32 k-points, spin-polarised) on 4 vCPUs.", "r²SCAN single point, 3 runs (16 atoms): from 12 s (140 k-points, spin-polarised, light settings) to 17 s (378 k-points) on 16 vCPUs (AMD EPYC), summing to 42 s.", "r²SCAN relaxation, 2 runs (16 atoms): 14 s (140 k-points, 7 steps) and 28 s (378 k-points, 5 steps) on 16 vCPUs (AMD EPYC).", "r²SCAN single point with band energies (16 atoms, 180 k-points, bands at 177 k-points): 24 s on 16 vCPUs (AMD EPYC).", "r²SCAN single point with density of states (16 atoms, 64 k-points, 512-point k-mesh for the density of states): 19 s on 16 vCPUs (AMD EPYC).", "r²SCAN+SOC single point with density of states (16 atoms, 64 k-points, 512-point k-mesh for the density of states): 47 s on 16 vCPUs (AMD EPYC).", "Together these used 50 vCPU-minutes."]}}